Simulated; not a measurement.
{"material": "amorphous SiO₂/largely crystalline HfO₂ with an oxide layer of 50% Mo and 50% Tm", "family": "dipole layers between amorphous silica and largely crystalline hafnia", "design": {"dopant": "Mo", "codopant": "Tm", "share": 50}, "added_cations_1e14_per_cm2": {"Mo": 3.63, "Tm": 3.63}, "method": "Learned potentials made this structure. NEP89 quenched the two films, and PET-MAD relaxed them, and then, with every mass set to 25 u, melted the middle of the stack at 5000 K, held it at 3200 K for 4.5 ps, cooled it to 1400 K in 9 ps and then to 100 K, and relaxed it. r²SCAN in our DFT code at 500 eV (PAW, Γ point, dipole correction) then relaxed it for up to 12 steps, towards 0.12 eV/Å. Atoms tagged 0 stayed where the potentials put them, and those tagged 2 moved as one body. The undoped stacks' and crystalline oxides' values were calculated beforehand in our DFT code, with the same PAW files. A threshold shift is the vacuum step of a blank, which is the same stack with a layer of HfO₂, less this stack's. The learned potential is poor for open 4f shells, so it melted Lu in place of Tm, and only the DFT relaxation tells the two apart. There Tm is trivalent, with its 4f electrons held in the core, so their levels are left out of the gap.", "check_against_measurements": "This method missed its check: for six elements, differences between mean shifts were 0.32 V off, where 0.25 was allowed and predicting no change gives 0.44. That supports a large change's direction, and not its size. The other quantities are unchecked. No measured shift was compared for Mo. No measured shift was compared for Tm.", "limits": "There is no silicon channel, gate metal or fixed charge, and the layer was put at the interface by hand. The potentials have no explicit long-range electrostatics. PET-MAD's energies favour large dipoles more than r²SCAN's do, so it probably exaggerates differences between layers. The slab's free faces can set its gap. The melt's height is fixed by an assumed volume for each oxide, which the added thickness mostly repeats.", "note": "This is one small glass. Its step scatters from glass to glass by 0.6 to 1.2 V, depending on the layer, so only the mean of many is a prediction. A state's shares are as our DFT code divides it among the atoms, and another division would give other shares.", "caution": "Some of these results are doubtful; see the notes after them.", "zero_of_the_shifts": "The blank only adds HfO₂ to HfO₂, which should shift nothing, yet its vacuum step lies 0.26 ± 0.05 V from that of the stack with no layer, for an unknown cause. So the zero of these shifts is unsure by about that much, and those from the blank were mostly more negative than the measured ones. This layer's mean shift is negative from the blank and positive from the stack with no layer, so the calculation doesn't show which way it moves a threshold.", "threshold_shift_of_all_cells_V": {"mean": -0.023, "standard_error": 0.073, "cells": 126, "mean_from_the_stack_with_no_layer": 0.239}, "r2SCAN": {"vacuum_step_hafnia_less_silica_eV": -0.77, "slab_gap_eV": 2.297, "highest_filled_state_shares": {"O": 0.95, "Si": 0.0, "Hf": 0.05, "Tm": 0.0, "Mo": 0.0}, "lowest_empty_state_shares": {"O": 0.38, "Si": 0.0, "Hf": 0.02, "Tm": 0.02, "Mo": 0.58}, "threshold_shift_V": -0.196, "largest_force_left_eV_per_angstrom": 0.345, "dopants": {"Mo": {"effective_coordination_number": 4.38, "oxygen_bond_angstrom": 1.823, "share_of_its_oxygens_on_Si": 0.17, "share_of_its_oxygens_on_Hf": 0.39}, "Tm": {"effective_coordination_number": 5.49, "oxygen_bond_angstrom": 2.214, "share_of_its_oxygens_on_Si": 0.38, "share_of_its_oxygens_on_Hf": 0.48}}, "Si_O_Si_bridges": 42, "oxygens_on_one_Si": 12, "O_O_bonds": 0}, "HSE06_on_that_structure": {"vacuum_step_hafnia_less_silica_eV": -0.824, "slab_gap_eV": 3.334}, "structure_from_the_learned_potentials": {"cell_angstrom": [10.5, 10.5, 30.0], "elements": "O Si Si Si O O O Si O O O O O O O Si O O Si Si O O Si O O Si O O Si O Si O Si O Si O O O Si O O O O O Si Si O O O Si O O O O Si O O Si O O O O O Si O Si O Si Si Si O O O O Hf O O O Hf Hf O Hf O Hf Hf O O Hf O O O O Hf O O O O Hf Hf O O O Hf O O Hf O O O O Hf O Hf Hf O O Hf Hf Hf O O O O O O O O O Hf O O Hf Hf Hf Hf O O O O Hf O O O O Tm O O O Mo O O Tm O O Mo O O O O O O Mo O O Mo O O Tm Tm O", "tags": "00010101100101010011101101110001011110000001000010010101011110101100010112121211111222221212111212222222112122211212121121221211112122121122211111111111111111111111111111", "positions_angstrom": [[7.743, 0.365, 5.563], [9.655, 6.299, 8.182], [7.18, 1.645, 6.438], [8.702, 7.171, 11.106], [1.966, 5.513, 5.765], [2.77, 3.821, 9.72], [10.245, 7.582, 7.397], [2.011, 9.096, 10.288], [1.356, 10.464, 10.889], [6.762, 8.245, 5.368], [7.498, 1.3, 8.016], [9.482, 0.549, 10.203], [8.402, 5.485, 7.531], [4.057, 9.537, 13.427], [0.429, 5.288, 8.103], [8.393, 10.26, 11.085], [3.124, 0.401, 6.789], [3.268, 7.054, 7.527], [0.692, 3.289, 17.803], [1.676, 3.724, 10.87], [7.252, 6.486, 11.13], [9.973, 4.476, 5.812], [5.641, 6.78, 11.147], [5.705, 8.345, 11.685], [5.882, 6.712, 7.356], [0.854, 6.52, 11.738], [8.777, 8.763, 11.475], [7.113, 10.101, 10.11], [1.796, 0.036, 7.659], [5.55, 1.588, 6.239], [4.544, 6.226, 8.114], [1.184, 7.778, 10.747], [3.195, 3.532, 8.206], [9.27, 6.831, 9.634], [1.835, 2.61, 13.615], [0.594, 2.55, 10.688], [2.458, 1.138, 13.838], [1.057, 1.199, 8.554], [6.973, 10.341, 8.565], [4.412, 6.795, 5.229], [4.245, 4.676, 7.732], [9.366, 8.758, 5.377], [4.045, 2.17, 8.314], [4.906, 5.868, 12.217], [7.913, 9.271, 5.958], [8.308, 4.665, 6.134], [7.144, 5.593, 5.33], [2.264, 9.379, 8.705], [0.257, 2.803, 13.658], [2.872, 6.86, 5.95], [5.365, 10.351, 8.207], [4.898, 6.54, 9.685], [7.734, 9.245, 7.606], [3.445, 8.918, 10.923], [6.051, 6.814, 5.744], [2.47, 3.397, 12.269], [7.751, 3.126, 6.108], [4.563, 9.449, 11.916], [2.634, 3.568, 14.675], [0.387, 6.224, 18.791], [2.977, 7.937, 17.632], [1.903, 3.441, 7.194], [9.784, 6.594, 12.185], [0.908, 4.65, 6.671], [0.969, 5.145, 10.921], [2.873, 10.146, 14.377], [0.64, 10.018, 6.688], [0.274, 8.526, 6.197], [4.538, 0.976, 7.357], [0.499, 1.075, 10.074], [1.712, 7.989, 5.559], [7.827, 0.738, 12.278], [5.947, 5.954, 18.907], [2.122, 5.781, 22.95], [7.227, 4.132, 19.499], [10.096, 2.286, 22.743], [4.501, 4.414, 16.602], [2.123, 9.282, 22.952], [1.746, 0.479, 18.984], [4.726, 5.944, 20.628], [7.808, 2.404, 15.628], [9.934, 5.73, 20.626], [8.783, 9.946, 15.887], [3.589, 9.28, 24.35], [6.253, 0.537, 23.248], [7.368, 2.288, 22.951], [4.841, 5.786, 22.766], [6.253, 7.535, 23.248], [3.45, 7.632, 20.842], [4.884, 0.534, 24.723], [3.41, 6.446, 15.328], [7.699, 4.037, 24.767], [9.956, 9.304, 20.668], [6.011, 9.146, 19.092], [0.625, 4.097, 21.051], [7.366, 9.287, 22.953], [0.535, 2.215, 19.024], [3.589, 2.28, 24.35], [8.846, 2.286, 24.331], [10.138, 7.536, 24.698], [7.698, 0.538, 24.766], [10.094, 5.785, 22.743], [3.588, 5.78, 24.348], [4.84, 9.286, 22.767], [0.855, 9.081, 19.177], [9.788, 2.39, 20.696], [2.441, 7.53, 24.766], [5.926, 0.386, 21.113], [2.441, 4.031, 24.766], [4.884, 7.532, 24.723], [1.009, 0.531, 23.231], [8.451, 5.682, 19.004], [2.013, 7.372, 19.384], [1.009, 4.03, 23.228], [5.8, 2.836, 13.099], [2.44, 0.53, 24.771], [4.271, 6.258, 17.216], [8.846, 5.784, 24.33], [3.126, 3.007, 16.574], [5.881, 4.253, 20.96], [10.139, 4.032, 24.699], [0.734, 7.419, 21.116], [10.136, 0.535, 24.698], [4.884, 4.034, 24.724], [8.491, 7.618, 17.466], [4.842, 2.287, 22.767], [8.859, 0.499, 20.939], [3.505, 9.918, 19.323], [4.786, 9.251, 20.733], [6.027, 7.502, 21.049], [2.124, 2.279, 22.952], [7.298, 7.52, 19.109], [1.008, 7.532, 23.228], [8.845, 9.285, 24.331], [4.476, 9.426, 17.423], [7.368, 5.786, 22.951], [3.406, 5.823, 19.106], [8.625, 4.125, 20.988], [7.699, 7.535, 24.765], [6.253, 4.036, 23.249], [10.094, 9.285, 22.743], [8.242, 5.338, 16.232], [0.94, 0.529, 20.946], [4.966, 0.497, 11.53], [1.532, 7.274, 15.031], [3.071, 1.496, 17.888], [0.208, 5.525, 15.731], [3.591, 10.144, 15.839], [6.271, 1.767, 11.862], [1.598, 9.2, 14.364], [6.26, 0.414, 17.284], [9.72, 3.473, 15.327], [0.833, 2.537, 16.36], [6.174, 3.071, 17.991], [9.571, 6.04, 17.113], [6.493, 2.704, 10.483], [9.785, 4.062, 17.645], [0.532, 0.071, 17.271], [1.804, 6.382, 13.05], [8.777, 9.68, 18.761], [4.902, 2.066, 15.574], [6.334, 2.058, 16.546], [8.701, 7.677, 20.555], [0.112, 7.811, 16.572], [9.723, 9.371, 17.145], [5.496, 7.813, 16.934], [2.044, 4.135, 17.84], [7.246, 0.539, 19.511], [3.586, 5.214, 13.599], [8.22, 2.372, 19.293]]}, "structure_after_r2SCAN": {"cell_angstrom": [10.5, 10.5, 30.0], "elements": "O Si Si Si O O O Si O O O O O O O Si O O Si Si O O Si O O Si O O Si O Si O Si O Si O O O Si O O O O O Si Si O O O Si O O O O Si O O Si O O O O O Si O Si O Si Si Si O O O O Hf O O O Hf Hf O Hf O Hf Hf O O Hf O O O O Hf O O O O Hf Hf O O O Hf O O Hf O O O O Hf O Hf Hf O O Hf Hf Hf O O O O O O O O O Hf O O Hf Hf Hf Hf O O O O Hf O O O O Tm O O O Mo O O Tm O O Mo O O O O O O Mo O O Mo O O Tm Tm O", "tags": "00010101100101010011101101110001011110000001000010010101011110101100010112121211111222221212111212222222112122211212121121221211112122121122211111111111111111111111111111", "positions_angstrom": [[7.743, 0.365, 5.563], [9.655, 6.299, 8.182], [7.18, 1.645, 6.438], [8.74, 7.14, 11.116], [1.966, 5.513, 5.765], [2.749, 3.791, 9.729], [10.245, 7.582, 7.397], [2.113, 9.195, 10.32], [1.395, 10.545, 10.907], [6.762, 8.245, 5.368], [7.498, 1.3, 8.016], [9.516, 0.515, 10.117], [8.402, 5.485, 7.531], [3.677, 9.26, 13.364], [0.429, 5.288, 8.103], [8.459, 10.235, 11.04], [3.124, 0.401, 6.789], [3.268, 7.054, 7.527], [0.781, 3.468, 17.95], [1.683, 3.735, 10.913], [7.274, 6.478, 11.152], [9.973, 4.476, 5.812], [5.643, 6.707, 11.175], [5.635, 8.229, 11.829], [5.882, 6.712, 7.356], [0.947, 6.604, 11.891], [8.815, 8.737, 11.423], [7.119, 10.127, 10.127], [1.796, 0.036, 7.659], [5.55, 1.588, 6.239], [4.544, 6.226, 8.114], [1.393, 7.865, 10.932], [3.195, 3.532, 8.206], [9.316, 6.804, 9.649], [1.788, 2.57, 13.711], [0.538, 2.616, 10.667], [2.358, 1.068, 13.966], [1.057, 1.199, 8.554], [6.973, 10.341, 8.565], [4.412, 6.795, 5.229], [4.245, 4.676, 7.732], [9.366, 8.758, 5.377], [4.045, 2.17, 8.314], [4.908, 5.727, 12.19], [7.913, 9.271, 5.958], [8.308, 4.665, 6.134], [7.144, 5.593, 5.33], [2.264, 9.379, 8.705], [0.233, 2.872, 13.857], [2.872, 6.86, 5.95], [5.365, 10.351, 8.207], [4.91, 6.539, 9.692], [7.734, 9.245, 7.606], [3.651, 9.242, 10.724], [6.051, 6.814, 5.744], [2.42, 3.3, 12.323], [7.751, 3.126, 6.108], [4.558, 9.405, 12.031], [2.685, 3.501, 14.723], [0.278, 6.353, 18.944], [2.761, 7.803, 17.535], [1.903, 3.441, 7.194], [9.84, 6.607, 12.194], [0.908, 4.65, 6.671], [1.154, 5.229, 11.065], [2.728, 10.037, 14.451], [0.64, 10.018, 6.688], [0.274, 8.526, 6.197], [4.538, 0.976, 7.357], [0.508, 1.118, 10.069], [1.712, 7.989, 5.559], [8.064, 0.694, 12.301], [5.768, 5.817, 19.096], [1.889, 5.878, 23.083], [7.093, 4.139, 19.723], [9.862, 2.383, 22.876], [4.72, 4.034, 17.015], [1.89, 9.379, 23.086], [1.533, 0.496, 19.027], [4.531, 5.97, 20.826], [7.62, 2.702, 16.165], [9.749, 5.836, 20.744], [8.615, 10.009, 15.962], [3.356, 9.377, 24.483], [6.02, 0.634, 23.381], [7.135, 2.386, 23.084], [4.608, 5.884, 22.899], [6.02, 7.632, 23.382], [3.256, 7.679, 21.088], [4.651, 0.631, 24.856], [3.487, 6.098, 15.538], [7.466, 4.134, 24.9], [9.661, 9.423, 20.774], [5.804, 9.26, 19.171], [0.468, 4.228, 21.167], [7.133, 9.384, 23.086], [0.649, 2.387, 19.166], [3.356, 2.377, 24.483], [8.612, 2.383, 24.464], [9.905, 7.633, 24.831], [7.464, 0.635, 24.899], [9.861, 5.882, 22.876], [3.354, 5.878, 24.481], [4.607, 9.383, 22.9], [0.562, 9.162, 19.249], [9.733, 2.455, 20.793], [2.208, 7.627, 24.9], [5.668, 0.456, 21.212], [2.208, 4.128, 24.899], [4.651, 7.629, 24.856], [0.776, 0.628, 23.364], [8.289, 5.714, 19.086], [1.888, 7.586, 19.571], [0.776, 4.128, 23.361], [6.287, 2.849, 13.358], [2.207, 0.627, 24.904], [4.15, 5.961, 17.466], [8.612, 5.882, 24.464], [3.071, 2.815, 16.599], [5.725, 4.323, 21.196], [9.906, 4.129, 24.832], [0.527, 7.538, 21.236], [9.903, 0.632, 24.832], [4.651, 4.131, 24.857], [8.358, 7.736, 17.646], [4.608, 2.384, 22.9], [8.607, 0.606, 21.052], [3.161, 9.638, 19.38], [4.603, 9.298, 20.85], [5.811, 7.569, 21.126], [1.89, 2.376, 23.085], [6.987, 7.504, 19.127], [0.775, 7.629, 23.361], [8.611, 9.382, 24.464], [4.281, 9.285, 17.528], [7.134, 5.883, 23.084], [3.208, 5.948, 19.312], [8.472, 4.214, 21.17], [7.466, 7.632, 24.898], [6.02, 4.133, 23.382], [9.861, 9.382, 22.876], [8.254, 5.469, 16.339], [0.692, 0.623, 21.02], [5.164, 0.429, 12.094], [1.645, 7.281, 15.451], [3.007, 1.265, 17.878], [0.225, 5.617, 15.924], [3.65, 9.962, 15.807], [6.488, 1.726, 12.1], [1.408, 9.182, 14.653], [6.126, 0.528, 17.33], [9.668, 3.615, 15.547], [0.857, 2.657, 16.52], [5.967, 2.675, 18.693], [9.519, 6.182, 17.292], [6.482, 2.599, 10.656], [9.867, 4.218, 17.803], [0.383, 0.188, 17.33], [1.815, 6.481, 13.26], [8.6, 9.945, 18.785], [4.797, 1.994, 15.642], [6.058, 2.256, 16.861], [8.451, 7.805, 20.552], [-0.057, 7.886, 16.702], [9.538, 9.486, 17.258], [5.363, 7.6, 17.321], [2.222, 4.195, 17.857], [6.988, 0.773, 19.555], [3.52, 5.191, 13.601], [8.313, 2.511, 19.38]]}, "notes_on_the_results": {"known_limit": "Where our DFT code holds a lanthanide's 4f shell in the core, it uses pslibrary's PAW files with an added f projector. That projector was set by agreement with VASP, so a repeat in VASP isn't wholly independent. "}, "run_times": ["melt and quench of 2 cells with the learned potential PET-MAD, 64 runs (170 atoms): 2,460 to 6,256 s each on 4 vCPUs (AMD EPYC, Intel Xeon).", "r²SCAN relaxation in our DFT code, 127 runs (170 atoms): 142 to 1,276 s each on 16 vCPUs (AMD EPYC, Intel Xeon).", "HSE06 single point in our DFT code, 4 runs (170 atoms): 620 to 1,234 s each on 16 vCPUs (AMD EPYC, Intel Xeon)."]}